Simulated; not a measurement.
{"material": "amorphous Zr₀.₈Tm₀.₂O₁.₉ on GaN", "family": "amorphous insulators on GaN and silicon carbide", "design": {"channel": "GaN", "host": "Zr", "guest": "Tm", "share": 0.2, "nitrogen": 0}, "what": "one cell of amorphous Zr₀.₈Tm₀.₂O₁.₉", "formula": "Tm6Zr24O57", "method": "Quenched from the melt with the learned potential PET-MAD, which also gave the vibrations, and relaxed with its cell in r²SCAN (our DFT code). The gap with vibrations is from one snapshot, so its difference from the gap at rest is noisy. A gap is at Γ. It passes over one filled level for every 20 anions, and up to as many empty ones that are spread over fewer than ten atoms. The optical permittivity is from r²SCAN in VASP.", "check_against_measurements": {"summary": "Barriers for holes were compared with 18 photoemission values from three groups, mostly of simple oxides on GaN. A change of insulator within one group's values was 0.63 eV off, against 1.03 eV for predicting no change, but among the metal oxides alone it was hardly better than predicting no change. Barriers for electrons failed the same check (1.6 eV off, no better than no change), and oxynitrides, the interface's own dipole and the other properties are unchecked.", "properties": {"barrier for holes": {"bar": "missed, with an error in a change of 0.63 eV, where 0.5 was allowed and predicting no change gives 1.03", "least_change_taken_as_resolved": "0.65 eV"}}, "failed": {"barrier for electrons": "an error in a change of 1.63 eV, against a bar of 0.50 and 1.60 for predicting no change"}}, "known_limit": "Against 12 measured cases on GaN and SiC, ten of this method's conduction edges were within about 0.8 eV, as often high as low. MgO's was about 3 eV too low, and that of an oxide of Al and Ti 1.5 eV too high. So a change in the barrier for electrons between insulators was no better than predicting none. Where our DFT code holds a lanthanide's 4f shell in the core, it uses pslibrary's PAW files with an added f projector. That projector was set by agreement with VASP, so a repeat in VASP isn't wholly independent.", "caveats": ["The learned potential treated Tm as Lu. DFT has Tm with its 4f shell in the core, so the edges leave out any 4f levels.", "By our own rule, a cell is partly crystallised if its cations' strongest Bragg peak is over half a perfect crystal's. Glassy ones have 0.15 to 0.4 of it, and some lie between.", "The hybrid's gaps of these glasses can miss those of real films by about 2 eV either way. Silica's is 9.9 eV against a measured 8.9 (Afanas'ev and Stesmans, 2000), and MgO's barriers on GaN are 2.3 eV for holes and 0.1 for electrons, against a measured 1.2 and 2.8 (Supardan and colleagues, 2019)."], "quench_ps": 14.1, "partly_crystallised": true, "density_g_cm3": 5.774, "optical_permittivity_zz": 4.264, "gap_ev": {"r2scan": 4.528, "hse06": 5.612, "dielectric_dependent_pbe0": 6.232, "dielectric_dependent_pbe0_with_vibrations": 5.919}, "cations": {"Tm": {"anions_around": 6.5, "median_bond_angstrom": 2.263}, "Zr": {"anions_around": 6.542, "median_bond_angstrom": 2.142}}, "largest_force_left_ev_angstrom": 0.039, "structure_from_learned_potential": {"lattice_angstrom": [[10.607, 0.0, 0.0], [0.0, 10.607, 0.0], [0.0, 0.0, 10.607]], "sites_fractional": [["O", 0.4454, 0.5378, 0.0825], ["O", 0.9329, 0.9413, 0.5813], ["O", 0.1565, 0.762, 0.0773], ["Zr", 0.4834, 0.7361, 0.4689], ["O", 0.8783, 0.2381, 0.7797], ["Zr", 0.0538, 0.5755, 0.1031], ["O", 0.6221, 0.4328, 0.2604], ["O", 0.7654, 0.0012, 0.8833], ["O", 0.1625, 0.888, 0.6896], ["Zr", 0.3127, 0.7563, 0.7193], ["O", 0.5663, 0.2342, 0.4343], ["O", 0.966, 0.8668, 0.362], ["O", 0.4617, 0.7812, 0.152], ["Zr", 0.584, 0.6094, 0.1979], ["O", 0.2922, 0.7708, 0.5278], ["Zr", 0.3532, 0.0849, 0.03], ["O", 0.0874, 0.4342, 0.5022], ["O", 0.1649, 0.6945, 0.831], ["Zr", 0.6149, 0.0678, 0.5158], ["Zr", 0.5735, 0.5883, 0.7533], ["O", 0.7017, 0.6268, 0.0513], ["O", 0.2116, 0.8577, 0.3288], ["O", 0.4445, 0.2605, 0.0711], ["O", 0.0069, 0.6874, 0.5883], ["O", 0.6611, 0.7617, 0.8158], ["Zr", 0.8586, 0.0526, 0.719], ["O", 0.694, 0.1219, 0.1537], ["Tm", 0.8086, 0.3691, 0.6415], ["O", 0.801, 0.4469, 0.4574], ["O", 0.4297, 0.6241, 0.6406], ["O", 0.1554, 0.2291, 0.6893], ["Zr", 0.9976, 0.6039, 0.768], ["O", 0.3467, 0.1266, 0.5658], ["Zr", 0.2143, 0.2914, 0.5064], ["O", 0.6369, 0.6603, 0.5674], ["O", 0.4926, 0.9366, 0.4273], ["O", 0.0035, 0.6246, 0.2742], ["O", 0.9412, 0.6308, 0.9646], ["Zr", 0.9641, 0.451, 0.3673], ["O", 0.4573, 0.5886, 0.3651], ["O", 0.1968, 0.044, 0.1579], ["Zr", 0.3498, 0.3938, 0.9851], ["Zr", 0.0838, 0.8671, 0.8896], ["Zr", 0.5986, 0.9262, 0.2317], ["O", 0.5064, 0.9886, 0.9772], ["O", 0.9784, 0.2478, 0.3598], ["O", 0.0538, 0.4341, 0.8196], ["Tm", 0.3076, 0.0359, 0.3648], ["Zr", 0.1036, 0.8397, 0.502], ["O", 0.3561, 0.1696, 0.8422], ["Zr", 0.5777, 0.957, 0.8082], ["Zr", 0.0742, 0.888, 0.2074], ["Tm", 0.8085, 0.7607, 0.6169], ["O", 0.0382, 0.0509, 0.8182], ["O", 0.8137, 0.5615, 0.7268], ["Zr", 0.9194, 0.0619, 0.4173], ["O", 0.8083, 0.1583, 0.5567], ["Tm", 0.5643, 0.2433, 0.2283], ["Zr", 0.3429, 0.6977, 0.036], ["O", 0.6314, 0.7558, 0.3228], ["Zr", 0.8344, 0.0565, 0.059], ["Tm", 0.5663, 0.4435, 0.4594], ["Zr", 0.25, 0.0601, 0.7186], ["Zr", 0.0838, 0.2142, 0.1901], ["O", 0.2543, 0.9515, 0.9132], ["O", 0.0272, 0.4022, 0.1792], ["O", 0.3727, 0.3784, 0.5406], ["Zr", 0.0518, 0.2532, 0.8634], ["O", 0.961, 0.056, 0.2195], ["Zr", 0.7916, 0.7632, 0.9637], ["O", 0.4467, 0.4369, 0.832], ["O", 0.9565, 0.2012, 0.0277], ["O", 0.4285, 0.6982, 0.8704], ["O", 0.4498, 0.0596, 0.2154], ["Tm", 0.4588, 0.2804, 0.6989], ["O", 0.1197, 0.0451, 0.4693], ["O", 0.6167, 0.4105, 0.6604], ["O", 0.9569, 0.8925, 0.0322], ["O", 0.5919, 0.1276, 0.7087], ["O", 0.2237, 0.5309, 0.0363], ["O", 0.4172, 0.9177, 0.7114], ["O", 0.2379, 0.2349, 0.3227], ["O", 0.7004, 0.933, 0.6404], ["O", 0.1962, 0.2615, 0.0118], ["O", 0.9167, 0.7993, 0.7972], ["O", 0.7277, 0.0082, 0.3709], ["O", 0.7328, 0.8803, 0.1059]]}, "structure_after_r2scan": {"lattice_angstrom": [[10.527, -0.214, -0.086], [-0.214, 10.593, 0.081], [-0.086, 0.081, 10.618]], "sites_fractional": [["O", 0.4368, 0.5486, 0.098], ["O", 0.9329, 0.9403, 0.5714], ["O", 0.1402, 0.7552, 0.0947], ["Zr", 0.4741, 0.7294, 0.4687], ["O", 0.8785, 0.2096, 0.7937], ["Zr", 0.0407, 0.5775, 0.1073], ["O", 0.6405, 0.4463, 0.2635], ["O", 0.7631, 0.9874, 0.8829], ["O", 0.1602, 0.8759, 0.695], ["Zr", 0.308, 0.746, 0.7241], ["O", 0.5802, 0.2389, 0.4249], ["O", 0.967, 0.8756, 0.3582], ["O", 0.4572, 0.7903, 0.1591], ["Zr", 0.5859, 0.6166, 0.2014], ["O", 0.2805, 0.7569, 0.5287], ["Zr", 0.3633, 0.0759, 0.0249], ["O", 0.1146, 0.4529, 0.4775], ["O", 0.1523, 0.6857, 0.834], ["Zr", 0.6016, 0.076, 0.5202], ["Zr", 0.5723, 0.5835, 0.7594], ["O", 0.6874, 0.6365, 0.0428], ["O", 0.2092, 0.868, 0.3298], ["O", 0.4419, 0.2623, 0.0656], ["O", 0.9915, 0.6848, 0.5893], ["O", 0.6502, 0.7655, 0.8118], ["Zr", 0.8604, 0.0362, 0.7168], ["O", 0.7049, 0.1422, 0.1411], ["Tm", 0.8108, 0.3579, 0.6699], ["O", 0.8113, 0.4336, 0.4835], ["O", 0.428, 0.626, 0.6449], ["O", 0.1865, 0.2422, 0.6805], ["Zr", 0.9814, 0.604, 0.7674], ["O", 0.3836, 0.1247, 0.557], ["Zr", 0.2233, 0.3071, 0.495], ["O", 0.6317, 0.6475, 0.56], ["O", 0.4894, 0.9328, 0.4258], ["O", 0.9795, 0.6153, 0.277], ["O", 0.9316, 0.6348, 0.9629], ["Zr", 0.9617, 0.445, 0.3722], ["O", 0.4588, 0.5822, 0.3658], ["O", 0.1988, 0.0525, 0.1497], ["Zr", 0.3505, 0.4099, 0.9975], ["Zr", 0.0871, 0.8646, 0.8883], ["Zr", 0.5973, 0.9273, 0.2288], ["O", 0.5202, 0.9871, 0.9835], ["O", 0.993, 0.2413, 0.3737], ["O", 0.0078, 0.4187, 0.7705], ["Tm", 0.3179, 0.0414, 0.3636], ["Zr", 0.1018, 0.8362, 0.5009], ["O", 0.3512, 0.1371, 0.8379], ["Zr", 0.5716, 0.9574, 0.8074], ["Zr", 0.0733, 0.8992, 0.2028], ["Tm", 0.7963, 0.7592, 0.6117], ["O", 0.0628, 0.0515, 0.808], ["O", 0.7914, 0.5721, 0.7397], ["Zr", 0.904, 0.0617, 0.4139], ["O", 0.81, 0.1546, 0.5638], ["Tm", 0.5744, 0.2535, 0.2206], ["Zr", 0.3299, 0.7132, 0.0398], ["O", 0.6324, 0.7611, 0.327], ["Zr", 0.8356, 0.0639, 0.0507], ["Tm", 0.5849, 0.4466, 0.4656], ["Zr", 0.2506, 0.0513, 0.6829], ["Zr", 0.0877, 0.2203, 0.1868], ["O", 0.2709, 0.902, 0.9456], ["O", 0.0204, 0.3985, 0.1834], ["O", 0.3888, 0.38, 0.5387], ["Zr", 0.0648, 0.2481, 0.85], ["O", 0.9594, 0.065, 0.218], ["Zr", 0.7862, 0.7741, 0.9593], ["O", 0.4427, 0.4365, 0.8384], ["O", 0.9728, 0.199, 0.0193], ["O", 0.4182, 0.6893, 0.8775], ["O", 0.4582, 0.0657, 0.2133], ["Tm", 0.4512, 0.2783, 0.7074], ["O", 0.1554, 0.0366, 0.5032], ["O", 0.6162, 0.4047, 0.6735], ["O", 0.9615, 0.9037, 0.0249], ["O", 0.5926, 0.13, 0.7134], ["O", 0.2122, 0.5383, 0.0391], ["O", 0.4096, 0.9129, 0.7081], ["O", 0.2461, 0.2369, 0.3179], ["O", 0.6936, 0.9339, 0.638], ["O", 0.1943, 0.2824, 0.9979], ["O", 0.9104, 0.8106, 0.7923], ["O", 0.721, 0.02, 0.369], ["O", 0.7397, 0.8863, 0.1119]]}, "run_times": ["r²SCAN and HSE06 on the channel's crystal in our DFT code (4 atoms): 11 s on 16 vCPUs (Intel Xeon).", "melt, quench and vibrations of the glass with PET-MAD, 6 runs (87 atoms): 1,314 to 1,833 s each on 4 vCPUs (AMD EPYC).", "r²SCAN relaxation of the glass in our DFT code, 6 runs (87 atoms): 133 to 498 s each on 16 vCPUs (AMD EPYC, Intel Xeon).", "levels of the glass in our DFT code, once with HSE06 and twice with dielectric-dependent PBE0, 6 runs (87 atoms): 138 to 390 s each on 16 vCPUs (AMD EPYC, Intel Xeon).", "melt and quench of the insulator on the channel with PET-MAD, 10 runs (293 atoms): 1,322 to 3,260 s each on 16 vCPUs (AMD EPYC).", "r²SCAN relaxation of the stack in our DFT code, 10 runs (383 atoms): 284 to 742 s each on 16 vCPUs (AMD EPYC, Intel Xeon)."]}